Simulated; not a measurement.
{"formula": "Ag3TaSe4", "space_group": "P-43m", "property": "relaxed structure and formation energy", "method": {"name": "r²SCAN+rVV10", "program": "dft", "known_error": "On compounds with a large volume per atom in our tests, it missed measured formation enthalpies by 0.06 eV per atom and volumes by 1.7% on average. Its competing phases and elements may have used one too. Put on one zero, their energies agreed within 0.13 meV per atom in nine of ten, but about one magnetic run in fifty ended in another state."}, "notes": ["A learned potential took the relaxation's first steps, and DFT finished it. No distortion of lower symmetry was looked for, except any that an order of spins or orbitals brings, so the crystal may be unstable against one.", "The values with spin–orbit coupling rest on a further run, with no atom moved. All the others leave it out.", "The hull is built from a list of measured and predicted phases of these elements, in the same method. Most of those were relaxed by a learned potential and then loosely by DFT, which in a few left the potential's cell as it was.", "In our tests the cohesive energies of 22 transition metals missed by 0.4 eV per atom on average, and a compound carries its elements' errors in proportion.", "The formation energy is relative to fcc Ag, bcc Ta and trigonal Se.", "Our list of phases has no other structure of this formula, so none was compared.", "r²SCAN+rVV10 puts Cu's and Ag's filled d levels too high, so such a compound's gap is typically 0.6 to 1.1 eV too narrow, and can close."], "values": {"formation_energy_eV_per_atom": -0.426, "energy_above_hull_meV_per_atom": 11, "cohesive_energy_eV_per_atom": 4.01, "band_gap_eV": 1.85, "gap_is_direct": false, "least_direct_gap_eV": 2.29, "density_g_per_cm3": 5.85, "volume_Å3_per_atom": 29.11, "magnetic_order": "none", "formation_energy_with_spin_orbit_eV_per_atom": -0.423, "band_gap_with_spin_orbit_eV": 1.83, "least_direct_gap_with_spin_orbit_eV": 2.26, "dimensions_of_bonding": 3, "is_polar": false, "nearest_neighbours_Å": {"Ta–Se": 2.47, "Ag–Se": 2.61}, "neighbours": {"Ag": "4 Se at 2.61 Å and 2 Ta at 3.08 Å [AgSe₄ tetrahedron, angles 102 to 114°]", "Ta": "4 Se at 2.47 Å and 6 Ag at 3.08 Å [TaSe₄ tetrahedron]", "Se": "1 Ta at 2.47 Å and 3 Ag at 2.61 Å"}, "lowest_mixture_of_other_formulas": [{"formula": "Ag2Se", "space_group": "P2_12_12_1", "share_of_atoms": 0.562, "formation_energy_eV_per_atom": -0.125, "structure_is_from": "the Materials Project"}, {"formula": "TaSe3", "space_group": "P2_1/m", "share_of_atoms": 0.25, "formation_energy_eV_per_atom": -0.762, "structure_is_from": "the Materials Project"}, {"formula": "TaSe2", "space_group": "P6_3/mmc", "share_of_atoms": 0.188, "formation_energy_eV_per_atom": -0.938, "structure_is_from": "the Materials Project"}], "energy_above_that_mixture_meV_per_atom": 11}, "structure": {"cell": {"a": 6.152}, "sites": [["Ag", "3c", 0, 0.5, 0.5], ["Ta", "1b", 0.5, 0.5, 0.5], ["Se", "4e", 0.2679, 0.2679, 0.2679]], "relaxed_in": "r²SCAN+rVV10", "before_relaxation": {"source": "a calculated one, made by putting other elements into a structure from the Materials Project or the Crystallography Open Database and relaxing it with the learned potential PET-OMat", "space_group": "P-43m", "cell": {"a": 6.277}, "sites": [["Ag", "3c", 0, 0.5, 0.5], ["Ta", "1b", 0.5, 0.5, 0.5], ["Se", "4e", 0.2715, 0.2715, 0.2715]]}}, "notes_on_the_results": {"notes": ["Through its 4 Se, Ag shares edges with 2 Ta, and corners with 8 Ag (Ag–Se–Ag 113°). Through its 4 Se, Ta shares edges with 6 Ag.", "The relaxed crystal is itself among the listed phases, one built by analogy with a form of Cu₃TaSe₄.", "No moments survive from a start with parallel spins.", "The band gap is indirect, from R to Γ. The least direct gap lies at a point near k = (0.5, 0.5, 0.29). Here k is in the reciprocal axes of the conventional cell."]}, "run_times": {"relaxation_and_ground_state": ["r²SCAN+rVV10 single point, 3 runs (8 atoms): from 8 s (32 k-points) to 14 s (256 k-points) on 4 vCPUs (AMD EPYC), summing to 34 s.", "r²SCAN+rVV10 relaxation (8 atoms, 54 k-points, 5 steps): 20 s on 4 vCPUs (AMD EPYC).", "r²SCAN+rVV10 single point with band energies, 2 runs (8 atoms, 54 k-points): 14 s (bands at 19 k-points) and 16 s (bands at 15 k-points) on 4 vCPUs (AMD EPYC).", "r²SCAN+rVV10+SOC single point with band energies (8 atoms, 32 k-points, bands at 8 k-points): 29 s on 4 vCPUs (AMD EPYC).", "Together these used 7.5 vCPU-minutes."]}}